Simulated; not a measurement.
{"formula": "Ba8Pd2Pt", "space_group": "C2/m", "property": "relaxed structure and formation energy", "method": {"name": "r²SCAN", "program": "our DFT code", "known_error": "On alloys and other crystals with few anions or none in our tests, it missed measured formation enthalpies by 0.05 eV per atom and volumes by 1.5% on average. Its competing phases and elements may have used any of our builds. Put on one zero, their energies agreed within 0.13 meV per atom in nine of ten, but about one magnetic run in fifty ended in another state."}, "notes": ["A learned potential took the relaxation's first steps, and DFT finished it. No distortion of lower symmetry was looked for, except any that an order of spins or orbitals brings, so the crystal may be unstable against one.", "The values with spin–orbit coupling rest on a further run, with no atom moved. All the others leave it out. In our tests on six compounds, our DFT code and VASP differed by 0.01 eV per atom on average in the coupling's effect on the formation energy.", "The hull is built from a list of measured and predicted phases of these elements, in the same method. Most of those were relaxed by a learned potential and then loosely by DFT, which in a few left the potential's cell as it was.", "In our tests the cohesive energies of 22 transition metals missed by 0.4 eV per atom on average, and a compound carries its elements' errors in proportion.", "The states at the Fermi level are averaged over about 0.1 eV.", "A label such as Ba1 counts that element's sites, in the structure's order.", "The formation energy is relative to bcc Ba, fcc Pd (ferromagnetic in r²SCAN, unlike the real metal; the moments lower that metal by about 10 meV per Pd atom) and fcc Pt.", "Our list of phases has no other structure of this formula, so none was compared."], "structure": {"cell": {"a": 13.992, "b": 9.958, "c": 7.792, "beta": 107.41}, "sites": [["Ba", "4i", 0.1391, 0, 0.7576], ["Ba", "4i", 0.4184, 0, 0.2468], ["Ba", "8j", 0.1417, 0.2083, 0.2606], ["Pd", "4i", 0.3052, 0, 0.5387], ["Pt", "2a", 0, 0, 0]], "relaxed_in": "r²SCAN", "before_relaxation": {"source": "a calculated one from the Alexandria database", "space_group": "C2/m", "cell": {"a": 14.072, "b": 10.051, "c": 7.787, "beta": 107.56}, "sites": [["Ba", "4i", 0.1366, 0, 0.7507], ["Ba", "4i", 0.4202, 0, 0.2396], ["Ba", "8j", 0.1444, 0.2072, 0.2572], ["Pd", "4i", 0.3094, 0, 0.5405], ["Pt", "2a", 0, 0, 0]]}}, "values": {"formation_energy_eV_per_atom": -0.425, "energy_above_hull_meV_per_atom": 37, "cohesive_energy_eV_per_atom": 3.17, "band_gap_eV": 0.0, "states_at_fermi_level_per_eV_per_atom": 0.67, "unenhanced_sommerfeld_coefficient_mJ_per_K2_per_mol_of_atoms": 1.58, "density_g_per_cm3": 4.83, "volume_Å3_per_atom": 47.09, "magnetic_order": "none", "formation_energy_with_spin_orbit_eV_per_atom": -0.411, "band_gap_with_spin_orbit_eV": 0.0, "states_at_fermi_level_with_spin_orbit_per_eV_per_atom": 0.67, "dimensions_of_bonding": 3, "is_polar": false, "nearest_neighbours_Å": {"Ba–Pt": 3.09, "Ba–Pd": 3.14}, "neighbours": {"Ba1": "1 Pt at 3.09 Å and 1 Pd at 3.27 Å (Pt–Ba–Pd 174°)", "Ba2": "2 Pd at 3.14 and 3.73 Å and 1 Ba at 3.92 Å", "Ba3": "1 Pt at 3.15 Å and 2 Pd at 3.28 and 3.36 Å", "Pd": "7 Ba at 3.14 to 3.73 Å", "Pt": "6 Ba (2 at 3.09 and 4 at 3.15 Å) [octahedron, angles 82 to 98°]"}, "lowest_mixture_of_other_formulas": [{"formula": "Ba3Pt", "space_group": "R-3", "share_of_atoms": 0.364, "formation_energy_eV_per_atom": -0.579, "structure_is_from": "our own calculations"}, {"formula": "Ba2Pd", "space_group": "R3m", "share_of_atoms": 0.341, "formation_energy_eV_per_atom": -0.452, "structure_is_from": "OQMD"}, {"formula": "Ba10Pd3", "space_group": "C2", "share_of_atoms": 0.295, "formation_energy_eV_per_atom": -0.328, "structure_is_from": "our own calculations"}], "energy_above_that_mixture_meV_per_atom": 37}, "notes_on_the_results": {"notes": ["No moments survive from a start with parallel spins."]}, "run_times": {"relaxation_and_ground_state": ["The learned potential PET-MAD, first guess at the structure, which DFT may not use (11 atoms): 12 s on 4 vCPUs (AMD EPYC).", "Our DFT code, r²SCAN single point, 2 runs (11 atoms): 21 s (64 k-points, light settings) and 95 s (24 k-points, spin-polarised) on 4 vCPUs (AMD EPYC).", "Our DFT code, r²SCAN single point (11 atoms, 64 k-points, spin-polarised, light settings): 31 s on 16 vCPUs (AMD EPYC).", "Our DFT code, r²SCAN relaxation, 2 runs (11 atoms): 18 s (175 k-points, 2 steps) and 21 s (75 k-points, 6 steps) on 16 vCPUs (AMD EPYC).", "Our DFT code, r²SCAN single point with band energies (11 atoms, 105 k-points, bands at 162 k-points): 29 s on 16 vCPUs (AMD EPYC).", "Our DFT code, r²SCAN single point with density of states (11 atoms, 36 k-points, 288-point k-mesh for the density of states): 17 s on 16 vCPUs (AMD EPYC).", "Our DFT code, r²SCAN+SOC single point with density of states (11 atoms, 36 k-points, 288-point k-mesh for the density of states): 62 s on 16 vCPUs (AMD EPYC).", "Together these used 56 vCPU-minutes."]}}